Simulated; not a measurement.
{"formula": "LiEr2(SO4)2F3", "space_group": "Pbcn", "property": "band gap under pressure", "method": {"name": "r²SCAN, from cells of slightly less and more volume with the shape and atoms relaxed, at 0 K", "program": "our DFT code", "known_error": "In our tests of r²SCAN on nine mostly stiff crystals without moments, the gap's dE/d ln V was on average 1.0 eV from the measured one and its dE/dP 7 meV per GPa, though a soft crystal's error per GPa can be many times that; none of those tests used our PAW files with 4f in the core."}, "notes": ["With 4f held in the core, the band edges are those of the other electrons, and the real crystal may have a 4f level between them.", "The remaining notes are on the crystal's structure and ground state.", "Er is calculated as trivalent, with its 4f electrons held in the core, so their moment and levels are left out. Its PAW file is pslibrary's, regenerated with an added f projector that was set by agreement with VASP.", "The gap in r²SCAN is usually too narrow, but the 4f levels that are left out, above all Pr's and Tb's, can really lie inside a wide gap, and make the real one narrower still."], "caution": "Some of these results are doubtful; see the notes after them.", "structure": {"cell": {"a": 14.578, "b": 6.334, "c": 8.08}, "sites": [["Li", "4c", 0, 0.1278, 0.25], ["Er", "8d", 0.1005, 0.3927, 0.633], ["S", "8d", 0.164, 0.1053, 0.9928], ["O", "8d", 0.1094, 0.2405, 0.1076], ["O", "8d", 0.1129, 0.0952, 0.472], ["O", "8d", 0.1765, 0.2107, 0.8329], ["O", "8d", 0.2456, 0.4394, 0.5642], ["F", "4c", 0, 0.8257, 0.25], ["F", "8d", 0.0508, 0.4663, 0.3746]], "relaxed_in": "r²SCAN", "starting_structure": "a calculated one from the Materials Project"}, "values": {"gap_slope_with_pressure_meV_per_GPa": null, "gap_slope_with_log_volume_eV": null, "least_direct_gap_slope_with_log_volume_eV": -3.9, "hydrostatic_bulk_modulus_GPa": 87.2}, "ground_state": {"method": "r²SCAN", "program": "our DFT code", "energy_above_hull_meV_per_atom": 0, "band_gap_eV": 6.92, "magnetic_order_without_4f_moments": "none"}, "notes_on_the_results": {"notes": ["With 2% less and more volume (steps of 0.02 in ln V), and the shape and atoms relaxed, the pressure changes by +1.82 and −1.67 GPa, which is a bulk modulus of 87.2 GPa. Each 1% of volume changes a by 0.44%, b by 0.28% and c by 0.28%.", "The r²SCAN gap changes by +80 meV when squeezed and by −90 meV when stretched. Those make no single slope, as the top of the valence bands moves to another k-point when squeezed. The squeezed side alone gives a dE/d ln V of −4.02 eV and the stretched side −4.52, and neither counts as a result.", "The least direct gap changes by +75 meV when squeezed and by −81 meV when stretched, so its dE/d ln V is −3.90 eV and its dE/dP is 44.8 meV per GPa.", "Its elastic constants didn't settle whether the structure is mechanically stable, and these results are for it with its symmetry kept."]}, "run_times": {"this_property": ["Our DFT code, r²SCAN relaxation in a fixed cell, 6 runs (64 atoms, 60 k-points): from 63 s (4 steps) to 2.1 min (7 steps) on 16 vCPUs (Intel Xeon), summing to 9.1 min.", "Our DFT code, r²SCAN single point with band energies, 3 runs (64 atoms, 18 k-points, bands at 36 k-points): 43 to 54 s each on 16 vCPUs (Intel Xeon), summing to 2.4 min.", "Together these used 3.0 vCPU-hours."]}}